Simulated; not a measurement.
{"formula": "Rb2SrBe2H8", "space_group": "R-3m", "property": "electric field gradients and quadrupole couplings", "method": {"name": "r²SCAN+rVV10", "program": "dft", "known_error": "In our tests on 74 crystals, 83 quadrupole couplings of various elements lay typically 10% from the measured ones, and within 25% four times in five, though small ones can be far off."}, "notes": ["The gradients are for atoms at rest. Vzz is the tensor's principal value of largest size. A coupling is the size of eQVzz/h, for the isotope's tabulated quadrupole moment Q (Stone, IAEA, INDC(NDS)-0833, 2021). A site's number counts its element's sites in the structure's order.", "Our tests had no ²H.", "The remaining notes are on the crystal's structure and ground state.", "The gap in r²SCAN+rVV10 is typically 20 to 30% too narrow, by our tests."], "values": {"sites": {"Rb": {"Vzz_1e21_V_per_m2": 0.9, "asymmetry": 0.0, "Vzz_axis": "along c (towards a neighbouring H)", "isotope": "87Rb", "quadrupole_coupling_size_MHz": 2.89, "highest_NQR_line_MHz": 1.45}, "Sr": {"Vzz_1e21_V_per_m2": -3.49, "asymmetry": 0.0, "isotope": "87Sr", "quadrupole_coupling_size_MHz": 25.8, "highest_NQR_line_MHz": 4.29}, "Be": {"Vzz_1e21_V_per_m2": -0.085, "asymmetry": 0.0, "isotope": "9Be", "quadrupole_coupling_size_MHz": 0.109, "highest_NQR_line_MHz": 0.054}, "H1": {"Vzz_1e21_V_per_m2": 0.88, "asymmetry": 0.0, "isotope": "2H", "quadrupole_coupling_size_MHz": 0.061, "highest_NQR_line_MHz": 0.046}, "H2": {"Vzz_1e21_V_per_m2": 0.75, "asymmetry": 0.07, "isotope": "2H", "quadrupole_coupling_size_MHz": 0.052, "highest_NQR_line_MHz": 0.04}}}, "structure": {"cell": {"a": 5.243, "c": 21.766}, "sites": [["Rb", "6c", 0, 0, 0.2038], ["Sr", "3a", 0, 0, 0], ["Be", "6c", 0, 0, 0.3979], ["H", "6c", 0, 0, 0.3315], ["H", "18h", 0.1509, 0.8491, 0.5795]], "relaxed_in": "r²SCAN+rVV10", "starting_structure": "a calculated one, made by putting other elements into a structure from the Materials Project or the Crystallography Open Database and relaxing it with the learned potential PET-OMat"}, "ground_state": {"method": "r²SCAN+rVV10", "program": "dft", "energy_above_hull_meV_per_atom": 31, "magnetic_order": "none"}, "run_times": {"this_property": ["r²SCAN+rVV10 single point with electric field gradients (13 atoms, 245 k-points): 14 s on 4 vCPUs (Intel Xeon)."]}}